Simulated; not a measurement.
{"formula": "SrNb4O11", "space_group": "P6_322", "property": "piezoelectric response", "method": {"name": "r²SCAN, from the Berry phases and stresses of strained cells, the Born charges and the vibrations at Γ, at 0 K", "program": "dft", "known_error": "In our tests of r²SCAN on three crystals like wurtzite, d₃₃ was 2 to 20% from the measured one, and a soft crystal's coefficients, or those whose electrons' and atoms' parts largely cancel, can be much further off."}, "notes": ["The coefficients are the independent ones of one domain, in Voigt's notation, with x along a and y in the plane of a and b. e is for a held strain, and d for a free crystal. Both change sign in the inverted crystal.", "The remaining notes are on the crystal's structure and ground state.", "In a wide-gap oxide of Ti, V, Nb, Ta, Mo or W, the gap in r²SCAN is typically 0 to 15% below the measured edge of absorption, by our tests."], "structure": {"cell": {"a": 6.28, "c": 12.35}, "sites": [["Sr", "2c", "1/3", "2/3", 0.25], ["Nb", "2d", "1/3", "2/3", 0.75], ["Nb", "6g", 0.6446, 0, 0], ["O", "4f", "1/3", "2/3", 0.0346], ["O", "6g", 0.2425, 0, 0], ["O", "12i", 0.0626, 0.4367, 0.6538]], "relaxed_in": "r²SCAN", "starting_structure": "a guess, made by putting other elements into another crystal's structure, and relaxing or resizing it with learned potentials"}, "values": {"largest_longitudinal_e_C_per_m2": null, "largest_longitudinal_d_pC_per_N": null, "largest_shear_d_pC_per_N": null, "size_of_hydrostatic_d_pC_per_N": null, "largest_longitudinal_g_mV_m_per_N": null, "largest_thickness_coupling_k2_percent": null, "largest_shear_thickness_coupling_k2_percent": null, "largest_clamped_film_e31f_C_per_m2": null, "largest_harvesting_figure_GPa": null, "e_C_per_m2": null, "d_pC_per_N": null}, "ground_state": {"method": "r²SCAN", "program": "dft", "energy_above_hull_meV_per_atom": 0, "magnetic_order": "none"}, "notes_on_the_results": {"notes": ["No reliable coefficients were found. With the atoms free, the lowest eigenvalue of the elastic constants, which counts a shear's constant twice, is −72.9 GPa, and still −66.2 GPa with the vibrations and strains stiffened by their likely error, so in this method the structure is mechanically unstable. The lowest eigenvalue belongs to the strain ε₆, with x along a and y in the plane of a and b. What the strained cells gave in r²SCAN follows. Those numbers are for a cell that is held in this shape, and don't count as results. Elastic constants, with the atoms free and no field: C₁₁ = 155, C₁₂ = 228, C₁₃ = 115, C₃₃ = 375 and C₄₄ = 87.0 GPa. Piezoelectric stress coefficient, with x along a and y in the plane of a and b: e₁₄ = −0.43 C/m²."]}, "run_times": {"this_property": ["r²SCAN DFPT Γ-point phonons, permittivity and Born charges with their ground state (32 atoms, 32 k-points, further k-points of its own for the field's response): 83 s on 16 vCPUs (AMD EPYC).", "r²SCAN DFPT Γ-point phonons with their ground state (32 atoms, 108 k-points): 3.6 min on 16 vCPUs (AMD EPYC).", "r²SCAN single point with Berry-phase polarisation, 5 runs (32 atoms, 32 k-points): 20 to 39 s each on 4 vCPUs (AMD EPYC), summing to 2.2 min.", "Together these used 89 vCPU-minutes."]}}